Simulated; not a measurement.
{"formula": "Ta5AlB2", "space_group": "I4/mcm", "property": "optical response and colour of a metal", "method": {"name": "r²SCAN", "program": "dft", "known_error": "In our tests on 21 metals, its reflectance near 633 nm missed the measured one by 4 percentage points in the median, but by 19 to 28 in copper, TiN and AuAl₂, and in an earlier test by 38 in VN."}, "notes": ["The spectrum is that of independent particles, without local fields or spin–orbit coupling. The free electrons' damping isn't calculated, but taken as 0.1 eV. The transitions between bands are smeared by 0.1 eV, and their lifetimes, which would smooth peaks and dips, are left out.", "A reflectance is a flat surface's at normal incidence, and the colour is that of its mirror reflection in daylight. They and ε are means over polarisations. The film is free-standing and has that mean ε, and the sunlight is AM1.5G. The sphere is far smaller than the wavelength, and a value for a range is a mean over photon energy.", "The lowest plasmon is taken as the first energy at which ε₁ rises through zero with an ε₂ under 2, or under 5 if that zero is sharp. The strongest peak of energy loss can lie far higher. Over 8 eV ε₁ often grazes zero, so the plasmon can be many eV wide, and another zero could have counted. Its energy hasn't been tested against measurement."], "structure": {"cell": {"a": 6.27, "c": 11.715}, "sites": [["Ta", "4c", 0, 0, 0], ["Ta", "16l", 0.1683, 0.6683, 0.1351], ["Al", "4a", 0, 0, 0.25], ["B", "8h", 0.3809, 0.8809, 0]], "relaxed_in": "r²SCAN", "starting_structure": "a calculated one from the Alexandria database"}, "values": {"unscreened_plasma_energy_of_free_electrons_eV": 3.05, "least_unscreened_plasma_energy_over_polarisations_eV": 2.79, "polarisation_of_plasmon_and_onset": "across c", "lowest_plasmon_eV": 21.63, "interband_onset_eV": null, "reflectance_percent": {"450 nm": 46, "550 nm": 49, "633 nm": 51, "650 nm": 51}, "permittivity_at_633_nm": {"ε1": 4.4, "ε2": 21}, "interband_ε2": {"0.5 eV": 59, "0.75 eV": 40, "1 eV": 30, "1.25 eV": 26, "1.5 eV": 23, "2 eV": 20, "3 eV": 14, "5 eV": 11}, "colour_CIELAB": {"L*": 75, "a*": 1, "b*": 3, "C*": 3}, "sunlight_absorbed_by_an_opaque_piece_percent": 47, "daylight_through_a_10_nm_film_percent": 25, "width_of_hyperbolic_range_eV": 0.0, "absorption_of_a_small_sphere_in_water_um2_per_um3": {"400 to 700 nm": 13, "700 to 1350 nm": 5.3}, "mean_interband_ε2_from_800_to_2500_nm": 34}, "ground_state": {"method": "r²SCAN", "program": "dft", "energy_above_hull_meV_per_atom": 42, "magnetic_order": "none"}, "notes_on_the_results": {"notes": ["The free electrons' plasma energy is 3.05 eV (3.2 across c and 2.8 along c). The plasmon is given for light polarised across c, where the crystal conducts best. That polarisation's ε₁ first rises through zero at 0.87 eV, but with an ε₂ of 36 that is too damped to count as a plasmon. The lowest zero that is sharp, or has little loss, is the plasmon at 21.63 eV.", "For light polarised across c, the ε₂ of the transitions between bands is already over 1 at 0.3 eV, the lowest energy that is looked at, so no onset is given. A clear window, in which it stays under 1 just above the plasmon, is looked for only where the plasmon lies under 5 eV.", "At 633 nm, depending on the polarisation, it reflects 53% across c and 48% along c, a contrast of 5 points.", "The absorption of a small sphere of it in water has no strong, clear peak between 0.5 and 5 eV, but rises to 42 μm² per μm³ by 5 eV. The sphere's plasmon needs ε₁ near −3.5 and a small ε₂.", "From 7.13 eV to 7.65 eV, ε₁ is negative for one polarisation and positive for another, and that is the widest of several such stretches. But to count as hyperbolic it has to be larger in size than ε₂ in both, and no such range is 0.05 eV wide. Within that stretch it comes nearest at 7.32 eV, where ε is 0.54 + 7.8i across c and −0.77 + 9.7i along c."]}, "run_times": {"this_property": ["r²SCAN single point with independent-particle optics (16 atoms, 245 k-points, 197 bands, k·p interpolation between the k-points): 2.0 min on 4 vCPUs (AMD EPYC)."]}}